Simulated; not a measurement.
{"formula": "Cs2PuAs2O6", "space_group": "C2/m", "property": "magnetic ground state among collinear orders", "method": {"name": "r²SCAN+rVV10", "program": "dft", "known_error": "On compounds of Ce, Yb and the actinides in our tests, it told rightly whether a magnet has a net moment or is an antiferromagnet in 29 of 41, and gave moments to 30 of 43 that have no magnetic order."}, "notes": ["The moments are spins alone, and a site's is that within a sphere whose radius is about 0.4 of its atom's shortest bond.", "The values with spin–orbit coupling rest on a further run, with no atom moved and the spins started along c. All the others leave it out. A small change in an actinide's spin doesn't show that the coupling matters little.", "A partly filled 5f shell has several states in r²SCAN, and a calculation can end in one that is up to 0.1 eV per atom above the lowest, with another gap and another ranking of the magnetic orders.", "The moments on plutonium are the spins alone, without the orbital moment, which opposes the spin and is usually as large or larger. The real moments on plutonium, and their order, may be quite different, or they may vanish.", "r²SCAN puts the filled 5f levels of plutonium too high and the empty ones too low, so the real gap may be much wider than r²SCAN's, as it was by 1.5 to 2 eV in our tests of three dioxides.", "With spin–orbit coupling a gap in r²SCAN+rVV10 is usually too narrow, so it needn't be nearer the real one than the gap without."], "caution": "Some of these results are doubtful; see the notes after them.", "structure": {"cell": {"a": 10.482, "b": 6.053, "c": 8.9, "beta": 127.01}, "sites": [["Cs", "4i", 0.2073, 0, 0.7499], ["Pu", "2a", 0, 0, 0], ["As", "4i", 0.4758, 0, 0.2761], ["O", "4i", 0.2659, 0, 0.1568], ["O", "8j", 0.0016, 0.2718, 0.8306]], "relaxed_in": "r²SCAN+rVV10", "starting_structure": "a calculated one from the Alexandria database"}, "values": {"magnetic_order": "antiferromagnetic", "kind_of_order_is_decided_in_this_method": false, "net_moment_μB_per_formula_unit": 0.0, "site_moments_μB": {"Pu": [3.59, -3.59]}, "with_spin_orbit": {"sizes_of_spin_moments_μB": {"Pu": 3.41}}, "without_it_on_the_same_k_points": {"sizes_of_spin_moments_μB": {"Pu": 3.59}}, "list_of_orders": [{"order": "the ground state's order (spins opposed in none of the Pu–Pu pairs at 6.05 Å and all at 7.73 Å)", "energy_meV_per_magnetic_atom": -0.5}, {"order": "parallel spins", "energy_meV_per_magnetic_atom": 0}, {"order": "spins opposed in 2/3 of the Pu–Pu pairs at 6.05 Å and half at 7.73 Å", "energy_meV_per_magnetic_atom": 0.6}, {"order": "spins opposed in 1/3 of the Pu–Pu pairs at 6.05 Å and all at 7.73 Å", "energy_meV_per_magnetic_atom": 1.4}]}, "ground_state": {"method": "r²SCAN+rVV10", "program": "dft", "energy_above_hull_meV_per_atom": 84}, "notes_on_the_results": {"notes": ["By their coarse meshes of k-points, the list's energies can be several meV off.", "The magnetic order is undecided, since the lowest states are too close to rank with confidence. One of them has a net moment of 4.0 μB per formula unit, and the values are for another. Spins are parallel out to 6.05 Å, and opposed in all of the Pu–Pu pairs at 7.73 Å and in all at 8.76 Å. The spins form alternating (001) layers, 7.1 Å apart. With its spins parallel, the net moment is 4.00 μB per formula unit, which counts the spin outside the spheres too.", "This is the lowest state found from ten collinear starts. The list's distances and energies, per Pu, are from rougher runs with fewer k-points, on the structure relaxed from parallel spins. With the full k-points, and relaxed only where that promised a gain, this state lies 0.3 meV per Pu below parallel spins. Relaxing this order promised next to no gain, so its structure is the one to which the parallel start relaxed. The gap depends on the order: in r²SCAN+rVV10 and on the same k-points, another state, with a net moment of 4.0 μB per formula unit, has a gap that is 0.06 eV narrower. In the rougher runs, an opposed order at +0.6 meV per Pu has a gap in r²SCAN+rVV10 that is 0.14 eV wider than parallel spins'. The list leaves out further states, from +3.0 up."]}}